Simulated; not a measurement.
{"formula": "NiCuZn2", "space_group": "Pmmn", "property": "orbital make-up of the electronic states", "method": {"name": "r²SCAN, with Löwdin's projections of the states", "program": "our DFT code", "known_error": "In our tests on 61 crystals, our DFT code and VASP agreed within 0.05 eV on a centre and 1 point on a share nine times in ten, but another choice of orbitals often changes a share by 10 to 60% of itself, and typically moves a centre by 0.1 eV, or by 0.3 for an early metal's d and 0.7 for a metal's p."}, "notes": ["Our DFT code projects the states on free atoms' orbitals, made orthogonal by Löwdin's method, and our own script averages over energy, so counts and shares are approximate.", "A shell's centre is the mean energy of the middle 80% of its filled states, over all its element's atoms, and its marks are the means around their 10% and 90% points. Its count includes its share of the bonds, so a formally empty shell has one too.", "In our tests against measurement (in arXiv:1505.05245 and arXiv:2007.11150), r²SCAN put the d states of Zn and Cd 1.6 to 3.2 eV too high.", "Energies are from the Fermi level, and states are counted down to −12 eV, or −17 for Zn 3d. A shell may have gaps between its marks, so its centre is a mean and needn't be a level. Weight in a distant band can pull a mark far out, and the centre too.", "Densities of states are of both spins, and are converged to about 5%, except beside narrow peaks and in dips. Those at the Fermi level are averaged over about 0.1 eV, so beside a steep edge they take in its tail."], "caution": "Some of these results are doubtful; see the notes after them.", "structure": {"origin_choice": 2, "cell": {"a": 4.185, "b": 5.294, "c": 4.329}, "sites": [["Ni", "2a", 0.25, 0.25, 0.1905], ["Cu", "2b", 0.25, 0.75, 0.1838], ["Zn", "4e", 0.25, 0.4997, 0.6935]], "relaxed_in": "r²SCAN", "starting_structure": "a calculated one from the Alexandria database"}, "values": {"filled_shells": {"Ni 3d": {"electrons_per_atom": 9.1, "centre_eV": -1.7, "lower_mark_eV": -3.4, "upper_mark_eV": -0.9}, "Cu 3d": {"electrons_per_atom": 9.8, "centre_eV": -3.43, "lower_mark_eV": -4.6, "upper_mark_eV": -2.2}, "Zn 3d": {"electrons_per_atom": 10.0, "centre_eV": -7.64, "lower_mark_eV": -8.1, "upper_mark_eV": -7.0}}, "states_at_the_fermi_level_per_eV_per_atom": 0.37, "mean_states_per_eV_per_atom_in_ranges_from_the_fermi_level": {"−1.5 to 0 eV": 0.95, "−0.3 to 0 eV": 0.4, "0 to 0.3 eV": 0.34, "0 to 1.5 eV": 0.29}, "shares_at_the_fermi_level_percent": {"Ni 3d": 39, "Cu 3d": 7, "Zn 3d": 1, "the rest": 53}, "states_at_the_fermi_level_per_eV_per_atom_of_its_element": {"Ni 3d": 0.56, "Cu 3d": 0.099, "Zn 3d": 0.008}}, "ground_state": {"method": "r²SCAN", "program": "our DFT code", "energy_above_hull_meV_per_atom": 13, "magnetic_order": "none"}, "notes_on_the_results": {"notes": ["Within 1.5 eV of the Fermi level the density of states, per eV and atom and averaged over about 0.1 eV, is highest (3.43) at −1.45 eV. It stays above half of that from −1.63 to −1.23 eV, which reaches beyond those 1.5 eV. Within 1.5 eV of the Fermi level it is lowest (0.25) at the upper end of that range.", "The rest of the states lies in shells that aren't named, such as most elements' outer s, or in no orbital, as between the atoms. At the Fermi level it is so large that the named shells are a poor description. Most metals' empty p shells aren't projected on, so their neighbours' counts and shares take in part of that weight."]}, "run_times": {"this_property": ["Our DFT code, r²SCAN single point with density of states (8 atoms, 504 k-points, 3,120-point k-mesh for the density of states): 23 s on 16 vCPUs (Intel Xeon)."]}}